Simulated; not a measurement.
{"formula": "La2SnSb4", "space_group": "P-4m2", "property": "relaxed structure and formation energy", "method": {"name": "r²SCAN+rVV10", "program": "dft"}, "notes": ["A learned potential took the relaxation's first steps, and DFT finished it. No distortion of lower symmetry was looked for, except any that an order of spins or orbitals brings, so the crystal may be unstable against one.", "The values with spin–orbit coupling rest on a further run, with no atom moved. All the others leave it out.", "The hull is built from a list of measured and predicted phases of these elements, in the same method. Most of those were relaxed by a learned potential and then loosely by DFT, which in a few left the potential's cell as it was.", "The states at the Fermi level are averaged over about 0.1 eV.", "A label such as Sb1 counts that element's sites, in the structure's order.", "The formation energy is relative to double hcp La, grey Sn and rhombohedral Sb."], "values": {"formation_energy_eV_per_atom": -0.829, "energy_above_hull_meV_per_atom": 65, "cohesive_energy_eV_per_atom": 4.13, "band_gap_eV": 0.0, "states_at_fermi_level_per_eV_per_atom": 0.31, "unenhanced_sommerfeld_coefficient_mJ_per_K2_per_mol_of_atoms": 0.73, "density_g_per_cm3": 6.62, "volume_Å3_per_atom": 31.64, "magnetic_order": "none", "formation_energy_with_spin_orbit_eV_per_atom": -0.832, "band_gap_with_spin_orbit_eV": 0.0, "states_at_fermi_level_with_spin_orbit_per_eV_per_atom": 0.32, "dimensions_of_bonding": 3, "is_polar": false, "nearest_neighbours_Å": {"Sn–Sb": 3.02, "Sb–Sb": 3.1, "La–Sb": 3.31}, "neighbours": {"La": "8 Sb (4 at 3.31 and 4 at 3.35 Å) and 2 Sn at 3.90 Å", "Sn": "4 Sb at 3.02 Å and 4 La at 3.90 Å", "Sb1": "4 Sb at 3.10 Å and 4 La at 3.35 Å", "Sb2": "4 Sb at 3.10 Å and 4 La at 3.35 Å", "Sb3": "2 Sn at 3.02 Å and 4 La at 3.31 Å"}, "lowest_mixture_of_other_formulas": [{"formula": "LaSb2", "space_group": "Cmce", "share_of_atoms": 0.857, "formation_energy_eV_per_atom": -1.043, "structure_is_from": "the Materials Project"}, {"formula": "Sn", "share_of_atoms": 0.143}], "energy_above_that_mixture_meV_per_atom": 65}, "structure": {"cell": {"a": 4.386, "c": 11.517}, "sites": [["La", "2g", 0, 0.5, 0.2805], ["Sn", "1a", 0, 0, 0], ["Sb", "1c", 0.5, 0.5, 0.5], ["Sb", "1d", 0, 0, 0.5], ["Sb", "2g", 0, 0.5, 0.8202]], "relaxed_in": "r²SCAN+rVV10", "before_relaxation": {"source": "a calculated one from the Alexandria database", "space_group": "P-4m2", "cell": {"a": 4.421, "c": 11.536}, "sites": [["La", "2g", 0, 0.5, 0.2798], ["Sn", "1a", 0, 0, 0], ["Sb", "1c", 0.5, 0.5, 0.5], ["Sb", "1d", 0, 0, 0.5], ["Sb", "2g", 0, 0.5, 0.8157]]}}, "notes_on_the_results": {"notes": ["Another structure of this formula, one from the Materials Project in space group P2_1/c, lies 121 meV per atom above the crystal.", "No moments survive from a start with parallel spins."], "on_the_method": {"known_error": "On compounds with a large volume per atom in our tests, it missed measured formation enthalpies by 0.06 eV per atom and volumes by 1.7% on average. Its competing phases and elements may have used any of our builds. Put on one zero, their energies agreed within 0.13 meV per atom in nine of ten, but about one magnetic run in fifty ended in another state."}}, "run_times": {"relaxation_and_ground_state": ["The learned potential PET-MAD, first guess at the structure, which DFT may not use (7 atoms): 17 s on 4 vCPUs (Intel Xeon).", "r²SCAN+rVV10 single point, 4 runs (7 atoms): from 6 s (144 k-points, light settings) to 11 s (384 k-points) on 4 vCPUs (AMD EPYC), summing to 35 s.", "r²SCAN+rVV10 relaxation (7 atoms, 196 k-points, 5 steps): 9 s on 16 vCPUs (AMD EPYC).", "r²SCAN+rVV10 single point with band energies (7 atoms, 196 k-points, bands at 121 k-points): 7 s on 16 vCPUs (AMD EPYC).", "r²SCAN+rVV10 single point with density of states (7 atoms, 147 k-points, 1,176-point k-mesh for the density of states): 13 s on 16 vCPUs (AMD EPYC).", "r²SCAN+rVV10+SOC single point with density of states (7 atoms, 147 k-points, 1,176-point k-mesh for the density of states): 28 s on 16 vCPUs (AMD EPYC).", "Together these used 19 vCPU-minutes."]}}